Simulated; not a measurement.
{"formula": "LaAmI4", "space_group": "C2/c", "property": "Bader charges", "method": {"name": "r²SCAN+rVV10, with Bader's analysis of the density", "program": "our DFT code", "known_error": "In our tests on over 100 crystals, our DFT code's and VASP's mean charges of an element differed by 0.01 e in the median, and by about 0.3 e at most, in perchlorates, where our DFT code's match a calculation with all the electrons."}, "notes": ["A Bader charge is not an oxidation state: in a salt it's usually smaller, and in an alloy it also counts how the atoms share the space.", "Our own script averages the atoms' charges, and gives any maximum of the density on a bond between two like atoms of a non-metal or metalloid to those atoms.", "The values leave out spin–orbit coupling.", "The remaining notes are on the crystal's structure and ground state.", "Nearly all the compounds of Am from which the hull is built are copies of like elements' compounds, so a missing competing phase is likelier than usual.", "In our tests against measurement, r²SCAN bound trivalent americium too weakly, by about 0.8 eV for each Am atom, and tetravalent by 0.4. So it can make americium divalent where it really isn't.", "r²SCAN puts the filled 5f levels of americium too high and the empty ones too low, so the real gap may be much wider than r²SCAN's, as it was by 1.5 to 2 eV in our tests of three dioxides.", "The ground state's band edges weren't searched for again with spin–orbit coupling, so its gap with that may be too wide. The ground state's two gaps alone don't show whether spin–orbit coupling has inverted the bands.", "r²SCAN+rVV10 can choose the wrong magnetic order, or give one to a crystal that really has none."], "values": {"mean_charges_e": {"La": 1.4, "Am": 1.41, "I": -0.7}, "mean_basin_volumes_Å3": {"La": 24.4, "Am": 25.2, "I": 44.2}}, "structure": {"cell": {"a": 10.172, "b": 14.69, "c": 7.461, "beta": 125.39}, "sites": [["La", "4e", 0, 0.0002, 0.25], ["Am", "4e", 0, 0.634, 0.25], ["I", "8f", 0.1249, 0.1811, 0.0924], ["I", "8f", 0.1903, 0.4378, 0.2591]], "relaxed_in": "r²SCAN+rVV10", "starting_structure": "a guess, made by putting other elements into another crystal's structure, with its cell estimated from like compounds, by learned potentials and a fit to DFT's volumes"}, "ground_state": {"method": "r²SCAN+rVV10", "program": "our DFT code", "energy_above_hull_meV_per_atom": 0, "magnetic_order": "antiferromagnetic"}, "run_times": {"this_property": ["Our DFT code, r²SCAN+rVV10 single point with Bader charges (24 atoms, 126 k-points, spin-polarised): 28 min on 16 vCPUs (AMD EPYC)."]}}